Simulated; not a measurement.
{"formula": "Cd3Al2Si3O12", "space_group": "Ia-3d", "property": "phonon spectrum", "method": {"name": "harmonic phonons by finite displacements in r²SCAN", "program": "The DFT code for the forces and phonopy 4.13 for the interpolation, with our own scripts for the force constants and sums", "known_error": "In our tests of r²SCAN on insulators without moments, the highest optical frequency at Γ, without any longitudinal shift, was typically 1.3% from the measured one (91 crystals) and the entropy at 298 K 1.2% (62), with nine in ten within about 6 and 4%, but one soft polar mode was 30% too low."}, "notes": ["The force constants are from frozen waves at 2 distinct wavevectors, on a superlattice that is at least 11 Å across.", "The LO–TO splitting is from Born charges and ε∞ found by perturbation theory with r²SCAN.", "The sums over the modes are given whether or not the crystal survives to each temperature, and leave out anharmonicity and thermal expansion.", "An instability between the calculated wavevectors could be missed, as could a weak one to a uniform strain.", "The Debye temperature is that of a Debye spectrum with the same mean frequency, and can lie far from the usual one, which rests on the sound waves.", "The dispersion's lines are in the reciprocal axes of the conventional cell, and run from Γ up to the wave that doubles the primitive cell. A point with * is interpolated, which is least sure for the lowest branches, and can make a real mode imaginary. At ζ = 0 the longitudinal modes have their shift for that direction. Only the lowest and the highest modes are listed, and … stands for the rest.", "The remaining notes are on the crystal's structure and ground state.", "The gap in r²SCAN is typically 20 to 30% too narrow, by our tests."], "structure": {"cell": {"a": 11.824}, "sites": [["Cd", "24c", 0.125, 0, 0.25], ["Al", "16a", 0, 0, 0], ["Si", "24d", 0.375, 0, 0.25], ["O", "96h", 0.0379, 0.0446, 0.651]], "relaxed_in": "r²SCAN", "starting_structure": "a calculated one from the Materials Project"}, "values": {"has_imaginary_modes": false, "highest_frequency_cm-1": 1004, "optical_frequencies_at_gamma_cm-1": [86, 86, 86, 89, 89, 89, 96, 96, 96, 98, 98, 98, 108, 108, 108, 111, 111, 111, 112, 112, 112, 126, 126, 134, 134, 134, 137, 146, 166, 166, 166, 174, 174, 178, 178, 178, 187, 187, 187, 207, 207, 207, 210, 210, 210, 213, 213, 213, 214, 228, 228, 228, 231, 231, 251, 251, 251, 264, 264, 264, 276, 276, 276, 284, 284, 284, 284, 284, 284, 292, 292, 301, 310, 310, 310, 312, 312, 312, 318, 318, 325, 325, 325, 330, 331, 331, 331, 333, 333, 334, 334, 334, 342, 356, 356, 356, 362, 362, 362, 363, 363, 363, 366, 367, 367, 374, 374, 374, 377, 377, 386, 386, 386, 389, 389, 389, 407, 407, 407, 415, 415, 417, 417, 425, 425, 425, 426, 426, 426, 449, 452, 452, 452, 452, 452, 456, 456, 456, 461, 461, 461, 464, 464, 464, 473, 487, 487, 487, 496, 496, 496, 500, 500, 500, 504, 504, 504, 518, 518, 536, 536, 536, 536, 536, 539, 544, 544, 544, 558, 564, 564, 564, 575, 575, 583, 583, 583, 597, 597, 597, 607, 607, 607, 611, 611, 611, 617, 617, 654, 820, 820, 820, 831, 831, 831, 834, 834, 841, 841, 841, 842, 842, 842, 847, 847, 847, 857, 857, 857, 861, 861, 861, 864, 868, 868, 875, 875, 875, 884, 885, 885, 890, 890, 898, 898, 898, 911, 911, 911, 923, 923, 923, 970, 987, 1004, 1004, 1004], "frequencies_at_zone_boundary_cm-1": {"H": [80, 80, 84, 84, 84, 84, 84, 84, 85, 85, 85, 85, 103, 103, 103, 103, 110, 110, 110, 110, 110, 110, 127, 127, 127, 127, 127, 127, 134, 134, 160, 160, 160, 160, 174, 174, 174, 174, 174, 174, 198, 198, 204, 204, 204, 204, 204, 204, 247, 247, 248, 248, 248, 248, 248, 248, 262, 262, 262, 262, 262, 262, 266, 266, 266, 266, 266, 266, 282, 282, 282, 282, 285, 285, 285, 285, 285, 285, 294, 294, 311, 311, 311, 311, 311, 311, 314, 314, 314, 314, 342, 342, 342, 342, 342, 342, 354, 354, 354, 354, 354, 354, 364, 364, 364, 364, 391, 391, 391, 391, 391, 391, 394, 394, 405, 405, 405, 405, 405, 405, 411, 411, 411, 411, 422, 422, 422, 422, 422, 422, 428, 428, 438, 438, 438, 438, 438, 438, 449, 449, 449, 449, 449, 449, 484, 484, 484, 484, 484, 484, 494, 494, 496, 496, 496, 496, 517, 517, 517, 517, 517, 517, 527, 527, 527, 527, 527, 527, 570, 570, 570, 570, 574, 574, 574, 574, 574, 574, 579, 579, 590, 590, 590, 590, 590, 590, 623, 623, 623, 623, 623, 623, 821, 821, 821, 821, 838, 838, 838, 838, 838, 838, 851, 851, 851, 851, 851, 851, 852, 852, 852, 852, 860, 860, 860, 860, 860, 860, 874, 874, 874, 874, 874, 874, 889, 889, 917, 917, 917, 917, 917, 917, 957, 957, 985, 985, 985, 985, 985, 985]}, "dispersion_cm-1": {"(ζ, 0, 0)": {"ζ = 0": [0, 0, 0, 86, 86, 88, 89, 89, 89, 96, 96, 96, 98, 98, 98, 108, 108, 108, 111, 111, 112, 112, 112, 119, 126, 126, 134, 134, 134, 137, 146, 166, 166, "…", 923, 923, 923, 970, 987, 994, 1004, 1004, 1004], "ζ = 1/2*": [52, 52, 85, 86, 86, 90, 90, 90, 91, 93, 93, 93, 94, 98, 98, 104, 104, 107, 108, 112, 112, 119, 119, "…", 976, 983, 992, 997, 997, 998], "ζ = 1": [80, 80, 84, 84, 84, 84, 84, 84, 85, 85, 85, 85, 103, 103, 103, 103, 110, 110, 110, 110, 110, 110, 127, 127, 127, 127, 127, 127, 134, 134, 160, 160, 160, 160, 174, 174, 174, 174, 174, 174, 198, 198, 204, 204, 204, 204, 204, 204, 247, 247, 248, 248, 248, 248, 248, 248, 262, 262, 262, 262, 262, 262, 266, 266, 266, 266, 266, 266, "…", 874, 874, 874, 874, 874, 874, 889, 889, 917, 917, 917, 917, 917, 917, 957, 957, 985, 985, 985, 985, 985, 985]}, "(ζ, ζ, 0)": {"ζ = 0": [0, 0, 0, 86, 86, 88, 89, 89, 89, 96, 96, 96, 98, 98, 98, 108, 108, 108, 111, 111, 112, 112, 112, 119, 126, 126, 134, 134, 134, 137, 146, 166, 166, "…", 923, 923, 923, 970, 987, 994, 1004, 1004, 1004], "ζ = 1/4*": [38, 45, 69, 84, 87, 88, 89, 90, 90, 94, 95, 95, 97, 97, 98, "…", 985, 990, 998, 1004, 1004], "ζ = 1/2*": [69, 69, 77, 77, 88, 88, 91, 91, 93, 93, 95, 95, 99, 99, 100, 100, 108, 108, 109, 109, 112, 112, 128, 128, 129, 129, 130, 130, 140, 140, "…", 924, 924, 940, 940, 983, 983, 984, 984, 1004, 1004]}, "(ζ, ζ, ζ)": {"ζ = 0": [0, 0, 0, 86, 86, 88, 89, 89, 89, 96, 96, 96, 98, 98, 98, 108, 108, 108, 111, 111, 112, 112, 112, 119, 126, 126, 134, 134, 134, 137, 146, 166, 166, "…", 923, 923, 923, 970, 987, 994, 1004, 1004, 1004], "ζ = 1/2*": [78, 78, 78, 78, 89, 89, 89, 89, 95, 95, 95, 95, 98, 98, 98, 98, 109, 109, 109, 109, 121, 121, 121, 121, 135, 135, 135, 135, 136, 136, 136, 136, 155, 155, 155, 155, 188, 188, 188, 188, 189, 189, 189, 189, 211, 211, 211, 211, 225, 225, 225, 225, 242, 242, 242, 242, 258, 258, 258, 258, "…", 887, 887, 887, 887, 890, 890, 890, 890, 913, 913, 913, 913, 960, 960, 960, 960, 998, 998, 998, 998], "ζ = 1": [80, 80, 84, 84, 84, 84, 84, 84, 85, 85, 85, 85, 103, 103, 103, 103, 110, 110, 110, 110, 110, 110, 127, 127, 127, 127, 127, 127, 134, 134, 160, 160, 160, 160, 174, 174, 174, 174, 174, 174, 198, 198, 204, 204, 204, 204, 204, 204, 247, 247, 248, 248, 248, 248, 248, 248, 262, 262, 262, 262, 262, 262, 266, 266, 266, 266, 266, 266, "…", 874, 874, 874, 874, 874, 874, 889, 889, 917, 917, 917, 917, 917, 917, 957, 957, 985, 985, 985, 985, 985, 985]}}, "density_of_states": {"bin_width_cm-1": 100, "percent_of_modes": [6, 12, 14, 17, 15, 11, 4, 0, 15, 5, 1]}, "mean_frequency_cm-1": 451, "mean_frequency_by_element_cm-1": {"Cd": 135, "Al": 403, "Si": 575, "O": 507}, "debye_temperature_of_the_mean_frequency_K": 866, "widest_gap_cm-1": 166, "branch_groups": [{"branches": 192, "range_cm-1": [0, 654], "kinetic_energy_percent": {"O": 58, "Cd": 19, "Al": 12, "Si": 11}}, {"branches": 48, "range_cm-1": [820, 1004], "kinetic_energy_percent": {"O": 69, "Si": 30}}], "zero_point_energy_meV_per_atom": 83.9, "vibrational_free_energy_meV_per_atom": {"50 K": 84, "100 K": 83, "200 K": 76, "298 K": 63, "600 K": -9, "1000 K": -157}, "vibrational_entropy_J_per_K_mol_atoms": {"50 K": 0.8, "100 K": 3.3, "200 K": 9.6, "298 K": 15.5, "600 K": 29.4, "1000 K": 41.2}, "isochoric_heat_capacity_J_per_K_mol_atoms": {"50 K": 2.0, "100 K": 5.8, "200 K": 12.6, "298 K": 16.9, "600 K": 22.2, "1000 K": 23.8}, "isochoric_specific_heat_at_298_K_J_per_g_K": 0.507, "mean_on_site_force_constant_N_per_m": {"Cd": 155, "Al": 285, "Si": 679, "O": 294}, "rms_displacement_along_one_axis_at_298_K_Å": {"Cd": 0.075, "Al": 0.061, "Si": 0.055, "O": 0.069}, "rms_displacement_along_one_axis_at_0_K_Å": {"Cd": 0.036, "Al": 0.043, "Si": 0.039, "O": 0.052}}, "ground_state": {"method": "r²SCAN", "program": "dft", "energy_above_hull_meV_per_atom": 0, "magnetic_order": "none"}, "notes_on_the_results": {"notes": ["The optical frequencies at Γ are without the shift of the longitudinal modes, which takes none above the highest.", "The zone's boundary is listed only where a wave doubles the cell. The softest mode there has 90% of its kinetic energy on Cd. Cd moves furthest."]}, "run_times": {"this_property": ["r²SCAN single point (80 atoms, 16 k-points): 40 s on 4 vCPUs (Intel Xeon).", "r²SCAN single point, 18 runs: from 30 s (80 atoms, 16 k-points) to 2.1 min (160 atoms, 2×2×2 k-mesh) on 16 vCPUs, summing to 17 min.", "r²SCAN DFPT permittivity and Born charges with their ground state (80 atoms, 3×3×3 k-mesh, further k-points of its own for the field's response): 41 s on 16 vCPUs (Intel Xeon).", "phonopy, phonon spectrum and thermal properties from given force constants (80 atoms): 13 s on 4 vCPUs (AMD EPYC).", "phonopy, phonon density of states from given force constants (80 atoms): 4 s on 4 vCPUs (AMD EPYC).", "phonopy, phonon dispersion from given force constants (80 atoms): 3 s on 4 vCPUs (AMD EPYC).", "Together these used 4.8 vCPU-hours."]}}